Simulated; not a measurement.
{"formula": "Cs2KVF6", "space_group": "R-3m", "property": "infrared spectrum", "method": {"name": "r²SCAN+U (U = 1 eV on V), from the harmonic vibrations at Γ and the Born charges, with those charges from Berry phases, and with the electronic permittivity in HSE06", "program": "dft", "known_error": "In our tests of r²SCAN on 200 measured infrared and Raman lines of 41 crystals, half of the frequencies were within 1.6% and nine in ten within 7%, soft ones worst, but no intensity was compared with a measurement; none of those tests was on a magnet."}, "notes": ["In our tests HSE06's electronic permittivity was 5% below the measured one in MnO, and 7 to 25% below PBEsol+U's in four oxides.", "By symmetry, the optical modes are 3A1g + 4Eg, seen in Raman spectra alone; 4A2u + 5Eu, seen in infrared spectra alone; and A1u + A2g, seen in neither.", "Only a few kinds of bond are examined in naming a mode's motion, so it may also stretch others.", "The lines are at their harmonic, transverse frequencies. Stability away from Γ wasn't calculated. Intensities are areas, averaged over directions and for a mole of the formula as it's written. A relative one has the largest as 100, and is null where symmetry forbids the line. Brackets give the direction of the field that is absorbed. Only the main shares of the kinetic energy are given.", "The remaining notes are on the crystal's structure and ground state.", "In our tests on five chlorides and bromides, the gap in r²SCAN with a U was up to 1.5 eV too narrow. We have tested no fluoride, whose gap may be several eV too narrow.", "r²SCAN+U can choose the wrong magnetic order, or give one to a crystal that really has none.", "With a U, an order of the d orbitals can distort a crystal far more than it really does."], "caution": "The crystal's structure or ground state is in some doubt; see the notes after the results.", "structure": {"cell": {"a": 6.385, "c": 15.72}, "sites": [["Cs", "6c", 0, 0, 0.2492], ["K", "3a", 0, 0, 0], ["V", "3b", 0, 0, 0.5], ["F", "18h", 0.144, 0.856, 0.5719]], "relaxed_in": "r²SCAN+U (U = 1 eV on V)", "starting_structure": "a measured one from the Crystallography Open Database"}, "values": {"infrared_active_lines": 9, "strongest_line_cm-1": 488, "its_intensity_km_per_mol": 1023, "total_intensity_km_per_mol": 2168, "highest_polar_longitudinal_frequency_cm-1": 554, "lines": [{"frequency_cm-1": 65, "symmetry": "Eg", "relative_intensity": null, "raman_active": true, "kinetic_energy": "Cs 94%"}, {"frequency_cm-1": 65, "symmetry": "A1g", "relative_intensity": null, "raman_active": true, "kinetic_energy": "Cs 100%"}, {"frequency_cm-1": 70, "symmetry": "Eg", "relative_intensity": null, "raman_active": true, "kinetic_energy": "F 94%", "motion": "turns VF₆ groups"}, {"frequency_cm-1": 74, "symmetry": "A2g", "relative_intensity": null, "raman_active": false, "kinetic_energy": "F 100%", "motion": "turns VF₆ groups"}, {"frequency_cm-1": 84, "symmetry": "A2u (∥ c)", "relative_intensity": 7, "raman_active": false, "kinetic_energy": "Cs 43%, F 35%"}, {"frequency_cm-1": 85, "symmetry": "Eu (⊥ c)", "relative_intensity": 13, "raman_active": false, "kinetic_energy": "Cs 43%, F 33%"}, {"frequency_cm-1": 155, "symmetry": "Eu (⊥ c)", "relative_intensity": 7, "raman_active": false, "kinetic_energy": "F 85%, K 15%", "motion": "bends VF₆ groups"}, {"frequency_cm-1": 164, "symmetry": "A2u (∥ c)", "relative_intensity": 12, "raman_active": false, "kinetic_energy": "K 76%, F 23%"}, {"frequency_cm-1": 167, "symmetry": "Eu (⊥ c)", "relative_intensity": 17, "raman_active": false, "kinetic_energy": "K 61%, F 37%"}, {"frequency_cm-1": 190, "symmetry": "A1u", "relative_intensity": null, "raman_active": false, "kinetic_energy": "F 100%", "motion": "bends VF₆ groups"}, {"frequency_cm-1": 227, "symmetry": "A1g", "relative_intensity": null, "raman_active": true, "kinetic_energy": "F 100%", "motion": "bends VF₆ groups"}, {"frequency_cm-1": 227, "symmetry": "Eg", "relative_intensity": null, "raman_active": true, "kinetic_energy": "F 100%", "motion": "bends VF₆ groups"}, {"frequency_cm-1": 270, "symmetry": "A2u (∥ c)", "relative_intensity": 3, "raman_active": false, "kinetic_energy": "F 61%, V 32%", "motion": "bends VF₆ groups"}, {"frequency_cm-1": 279, "symmetry": "Eu (⊥ c)", "relative_intensity": 4, "raman_active": false, "kinetic_energy": "F 68%, V 27%", "motion": "bends VF₆ groups"}, {"frequency_cm-1": 326, "symmetry": "Eg", "relative_intensity": null, "raman_active": true, "kinetic_energy": "F 100%", "motion": "stretches V–F antisymmetrically"}, {"frequency_cm-1": 479, "symmetry": "A2u (∥ c)", "relative_intensity": 49, "raman_active": false, "kinetic_energy": "F 57%, V 43%", "motion": "stretches V–F antisymmetrically"}, {"frequency_cm-1": 488, "symmetry": "Eu (⊥ c)", "relative_intensity": 100, "raman_active": false, "kinetic_energy": "F 53%, V 47%", "motion": "stretches V–F antisymmetrically"}, {"frequency_cm-1": 521, "symmetry": "A1g", "relative_intensity": null, "raman_active": true, "kinetic_energy": "F 100%", "motion": "stretches V–F symmetrically"}]}, "ground_state": {"method": "r²SCAN+U", "program": "dft", "energy_above_hull_meV_per_atom": 0, "magnetic_order": "ferromagnetic", "kind_of_order_is_decided_in_this_method": false}, "notes_on_the_results": {"notes": ["The Born charges, as means over directions and each element's atoms, are 1.33 for Cs, 1.30 for K, 3.10 for V and −1.18 for F. A line's dipole needn't follow from the mean Born charges, since their principal values run from −1.71 to −0.89 for F. A flat surface's strongest phonon polariton, at which the permittivity is −1, lies at 531 cm⁻¹.", "The remaining notes are on the crystal's structure and ground state.", "The crystal's structure is within 0.1 Å of space group Fm-3m.", "The crystal's relaxation began in space group Fm-3m with 10 atoms in the primitive cell, and didn't keep that symmetry.", "The magnetic order is undecided, since the lowest states are too close to rank with confidence."]}, "run_times": {"this_property": ["r²SCAN+U finite-difference Γ-point phonons with their ground state (10 atoms, 108 k-points, spin-polarised): 2.8 min on 16 vCPUs (AMD EPYC).", "r²SCAN+U single point with Berry-phase polarisation, 7 runs (10 atoms, 5×5×5 k-mesh, spin-polarised): 13 to 40 s each on 4 vCPUs (AMD EPYC), summing to 3.5 min.", "r²SCAN+U single point with Berry-phase polarisation, 2 runs (10 atoms, 5×5×5 k-mesh, spin-polarised): 18 to 22 s each on 16 vCPUs (AMD EPYC).", "HSE06 single point (10 atoms, 3×3×3 k-mesh, spin-polarised): 43 s on 16 vCPUs (AMD EPYC).", "HSE06 DFPT permittivity and Born charges with their ground state (10 atoms, 3×3×3 k-mesh, further k-points of its own for the field's response, spin-polarised): 2.5 min on 16 vCPUs (AMD EPYC).", "Together these used 2.0 vCPU-hours."]}}